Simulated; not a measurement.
{"formula": "Y3TaB7", "space_group": "Cmcm", "property": "relaxed structure and formation energy", "method": {"name": "r²SCAN", "program": "dft", "known_error": "On alloys and other crystals with few anions or none in our tests, it missed measured formation enthalpies by 0.05 eV per atom and volumes by 1.5% on average. Its competing phases and elements may have used one too. Put on one zero, their energies agreed within 0.13 meV per atom in nine of ten, but about one magnetic run in fifty ended in another state."}, "notes": ["A learned potential took the relaxation's first steps, and DFT finished it. No distortion of lower symmetry was looked for, except any that an order of spins or orbitals brings, so the crystal may be unstable against one.", "The values with spin–orbit coupling rest on a further run, with no atom moved. All the others leave it out.", "The hull is built from a list of measured and predicted phases of these elements, in the same method. Most of those were relaxed by a learned potential and then loosely by DFT, which in a few left the potential's cell as it was.", "In our tests the cohesive energies of 22 transition metals missed by 0.4 eV per atom on average, and a compound carries its elements' errors in proportion.", "The states at the Fermi level are averaged over about 0.1 eV.", "A label such as Y1 counts that element's sites, in the structure's order.", "The formation energy is relative to hcp Y (ferromagnetic in r²SCAN, unlike the real metal; the moments lower that metal by about 40 meV per Y atom), bcc Ta and α-rhombohedral B.", "Our list of phases has no other structure of this formula, so none was compared."], "structure": {"cell": {"a": 3.516, "b": 16.065, "c": 9.563}, "sites": [["Y", "4c", 0, 0.2444, 0.25], ["Y", "8f", 0, 0.1075, 0.559], ["Ta", "4c", 0, 0.0529, 0.25], ["B", "4c", 0, 0.4552, 0.25], ["B", "8f", 0, 0.2734, 0.5334], ["B", "8f", 0, 0.3656, 0.6457], ["B", "8f", 0, 0.4804, 0.592]], "relaxed_in": "r²SCAN", "before_relaxation": {"source": "a calculated one from the Alexandria database", "space_group": "Cmcm", "cell": {"a": 3.514, "b": 16.085, "c": 9.578}, "sites": [["Y", "4c", 0, 0.2449, 0.25], ["Y", "8f", 0, 0.1077, 0.5595], ["Ta", "4c", 0, 0.0533, 0.25], ["B", "4c", 0, 0.4552, 0.25], ["B", "8f", 0, 0.2734, 0.5326], ["B", "8f", 0, 0.3649, 0.6453], ["B", "8f", 0, 0.4804, 0.5915]]}}, "values": {"formation_energy_eV_per_atom": -0.662, "energy_above_hull_meV_per_atom": 26, "cohesive_energy_eV_per_atom": 6.45, "band_gap_eV": 0.0, "states_at_fermi_level_per_eV_per_atom": 0.3, "unenhanced_sommerfeld_coefficient_mJ_per_K2_per_mol_of_atoms": 0.7, "density_g_per_cm3": 6.44, "volume_Å3_per_atom": 12.28, "magnetic_order": "none", "list_of_orders": [{"order": "parallel spins", "energy_meV_per_magnetic_atom": -11.6}, {"order": "no moments", "energy_meV_per_magnetic_atom": 0}], "formation_energy_with_spin_orbit_eV_per_atom": -0.661, "band_gap_with_spin_orbit_eV": 0.0, "states_at_fermi_level_with_spin_orbit_per_eV_per_atom": 0.3, "dimensions_of_bonding": 3, "is_polar": false, "nearest_neighbours_Å": {"B–B": 1.83, "Ta–B": 2.36, "Y–B": 2.67}, "neighbours": {"Y1": "11 B (10 at 2.68 to 2.75 and 1 at 3.39 Å), 1 Ta at 3.08 Å and 8 Y (4 at 3.48, 2 at 3.52 and 2 at 3.68 Å)", "Y2": "11 B at 2.67 to 2.74 Å, 2 Ta at 3.08 and 3.16 Å and 7 Y at 3.48 to 3.68 Å", "Ta": "10 B (2 at 2.36, 4 at 2.38 and 4 at 2.41 Å), 5 Y (3 at 3.08 and 2 at 3.16 Å) and 2 Ta at 3.52 Å", "B1": "2 B at 1.83 Å (111° apart), 2 Ta at 2.36 Å and 5 Y (4 at 2.73 and 1 at 3.39 Å)", "B2": "3 B (1 at 1.83 and 2 at 2.02 Å) and 6 Y at 2.68 to 2.75 Å", "B3": "3 B (1 at 1.83, 1 at 1.92 and 1 at 1.99 Å), 2 Ta at 2.41 Å and 4 Y (2 at 2.67 and 2 at 2.68 Å)", "B4": "3 B (1 at 1.83, 1 at 1.87 and 1 at 1.92 Å), 2 Ta at 2.38 Å and 4 Y (2 at 2.68 and 2 at 2.71 Å)"}, "lowest_mixture_of_other_formulas": [{"formula": "YTaB4", "space_group": "P6/mmm", "share_of_atoms": 0.545, "formation_energy_eV_per_atom": -0.789, "structure_is_from": "OQMD"}, {"formula": "YB2", "space_group": "P6/mmm", "share_of_atoms": 0.409, "formation_energy_eV_per_atom": -0.629, "structure_is_from": "the Materials Project"}, {"formula": "Y", "share_of_atoms": 0.045}], "energy_above_that_mixture_meV_per_atom": 26}, "notes_on_the_results": {"notes": ["The relaxed crystal is itself among the listed phases, one from Alexandria.", "This is the lowest state found from ten collinear starts. The list's distances and energies, per magnetic atom, are from rougher runs with fewer k-points, on the structure relaxed from parallel spins. With the full k-points, and relaxed only where that promised a gain, the lowest of them loses its moments. The atoms that count as magnetic here are 1/3 of the Y."]}, "run_times": {"relaxation_and_ground_state": ["The learned potential PET-MAD, first guess at the structure, which DFT may not use (22 atoms): 17 s on 4 vCPUs (AMD EPYC).", "r²SCAN single point, 3 runs (22 atoms): from 15 s (144 k-points, light settings) to 20 s (40 k-points, spin-polarised) on 4 vCPUs (AMD EPYC), summing to 52 s.", "r²SCAN single point, 11 runs: from 7 s (22 atoms, 144 k-points, spin-polarised, light settings) to 97 s (44 atoms, 80 k-points, spin-polarised, light settings) on 16 vCPUs (AMD EPYC), summing to 6.1 min.", "r²SCAN relaxation, 2 runs (22 atoms, 192 k-points): 15 s (5 steps) and 32 s (spin-polarised, 4 steps) on 16 vCPUs (AMD EPYC).", "r²SCAN single point (22 atoms, 144 k-points, spin-polarised, light settings): 87 s on 16 vCPUs (AMD EPYC).", "r²SCAN single point with band energies (22 atoms, 192 k-points, bands at 175 k-points): 19 s on 16 vCPUs (AMD EPYC).", "r²SCAN single point with density of states (22 atoms, 81 k-points, 648-point k-mesh for the density of states): 15 s on 16 vCPUs (AMD EPYC).", "r²SCAN+SOC single point with density of states (22 atoms, 81 k-points, 648-point k-mesh for the density of states): 41 s on 16 vCPUs (AMD EPYC).", "Together these used 2.6 vCPU-hours."]}}